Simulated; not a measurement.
{"formula": "Na4CuAuAs2", "space_group": "C2/m", "property": "spin–orbit splittings at the band edges", "method": {"name": "r²SCAN with spin–orbit coupling", "program": "dft", "known_error": "In our tests on 11 semiconductors with no atom heavier than tellurium, r²SCAN's split-off energies were typically 5% under the measured ones (in Carrier and Wei, arXiv:cond-mat/0403409), while its gaps are usually too narrow, and its spin splittings have had only one test against measurement (Sakano et al., arXiv:1205.3005)."}, "notes": ["The bands, and so the gap, were made self-consistent with spin–orbit coupling, with no atom moved.", "The crystal has an inversion, which with time reversal keeps every level twofold, so no band's spins are split.", "Coordinates of k are in the reciprocal axes of the conventional cell.", "The remaining notes are on the crystal's structure and ground state.", "With spin–orbit coupling a gap in r²SCAN is usually too narrow, so it needn't be nearer the real one than the gap without."], "structure": {"cell": {"a": 7.168, "b": 8.799, "c": 5.432, "beta": 91.37}, "sites": [["Na", "8j", 0.1483, 0.3235, 0.2533], ["Cu", "2a", 0, 0, 0], ["Au", "2c", 0, 0, 0.5], ["As", "4i", 0.2791, 0, 0.2313]], "relaxed_in": "r²SCAN", "starting_structure": "a calculated one from the Open Quantum Materials Database"}, "values": {"r²SCAN_gap_without_the_coupling_eV": 0.72, "r²SCAN_gap_with_the_coupling_eV": 0.6, "valence_top_at": "near k = (0.56, 0.02, 0)", "conduction_bottom_at": "Γ", "valence_spin_splitting_meV": 0, "valence_spin_splitting_coefficient_α_eV_Å": 0, "conduction_spin_splitting_meV": 0, "conduction_spin_splitting_coefficient_α_eV_Å": 0}, "ground_state": {"method": "r²SCAN", "program": "dft", "energy_above_hull_meV_per_atom": 0, "magnetic_order": "none"}, "notes_on_the_results": {"notes": ["Without the coupling, neither edge is a threefold level that lies clear of the other bands, so no split-off energy is given.", "The remaining notes are on the crystal's structure and ground state.", "At its size, the gap in r²SCAN is typically 20 to 40% too narrow, by our tests, and can be under half the real one."]}, "run_times": {"this_property": ["r²SCAN+SOC single point with band energies (8 atoms, 96 k-points, with a search for the band edges over many further k-points): 5 s on 16 vCPUs (AMD EPYC)."]}}